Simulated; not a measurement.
{"formula": "Y6Pd5Cu", "space_group": "Cmmm", "property": "orbital make-up of the electronic states", "method": {"name": "r²SCAN, with Löwdin's projections of the states", "program": "our DFT code", "known_error": "In our tests on 61 crystals, our DFT code and VASP agreed within 0.05 eV on a centre and 1 point on a share nine times in ten, but another choice of orbitals often changes a share by 10 to 60% of itself, and typically moves a centre by 0.1 eV, or by 0.3 for an early metal's d and 0.7 for a metal's p."}, "notes": ["Our DFT code projects the states on free atoms' orbitals, made orthogonal by Löwdin's method, and our own script averages over energy, so counts and shares are approximate.", "A shell's centre is the mean energy of the middle 80% of its filled states, over all its element's atoms, and its marks are the means around their 10% and 90% points. Its count includes its share of the bonds, so a formally empty shell has one too.", "Energies are from the Fermi level, and states are counted down to −12 eV, or −17 for Y 4d. A shell may have gaps between its marks, so its centre is a mean and needn't be a level. Weight in a distant band can pull a mark far out, and the centre too.", "Densities of states are of both spins, and are converged to about 5%, except beside narrow peaks and in dips. Those at the Fermi level are averaged over about 0.1 eV, so beside a steep edge they take in its tail.", "The rest of the states lies in shells that aren't named, such as most elements' outer s, or in no orbital, as between the atoms. Most metals' empty p shells aren't projected on, so their neighbours' counts and shares take in part of that weight.", "The d shell of Y is wide enough to take in part of the neighbours' states, so its weight in the filled states and at the Fermi level can be too high."], "structure": {"cell": {"a": 4.938, "b": 14.831, "c": 6.989}, "sites": [["Y", "4k", 0, 0, 0.2502], ["Y", "8n", 0, 0.3339, 0.2503], ["Pd", "2b", 0.5, 0, 0], ["Pd", "4i", 0, 0.1687, 0], ["Pd", "4j", 0, 0.1656, 0.5], ["Cu", "2c", 0.5, 0, 0.5]], "relaxed_in": "r²SCAN", "starting_structure": "a calculated one from the Alexandria database"}, "values": {"filled_shells": {"Y 4d": {"electrons_per_atom": 2.0, "centre_eV": -2.35, "lower_mark_eV": -4.2, "upper_mark_eV": -0.3}, "Pd 4d": {"electrons_per_atom": 9.3, "centre_eV": -3.44, "lower_mark_eV": -4.1, "upper_mark_eV": -2.5}, "Cu 3d": {"electrons_per_atom": 9.7, "centre_eV": -3.12, "lower_mark_eV": -3.6, "upper_mark_eV": -2.6}}, "states_at_the_fermi_level_per_eV_per_atom": 0.6, "mean_states_per_eV_per_atom_in_ranges_from_the_fermi_level": {"−1.5 to 0 eV": 0.47, "−0.3 to 0 eV": 0.58, "0 to 0.3 eV": 0.63, "0 to 1.5 eV": 0.94}, "shares_at_the_fermi_level_percent": {"Y 4d": 60, "Pd 4d": 12, "Cu 3d": 2, "the rest": 27}, "states_at_the_fermi_level_per_eV_per_atom_of_its_element": {"Y 4d": 0.71, "Pd 4d": 0.18, "Cu 3d": 0.11}}, "ground_state": {"method": "r²SCAN", "program": "our DFT code", "energy_above_hull_meV_per_atom": 36, "magnetic_order": "none"}, "notes_on_the_results": {"notes": ["Within 1.5 eV of the Fermi level the density of states, per eV and atom and averaged over about 0.1 eV, is highest (1.57) at +1.30 eV. It stays above half of that from +0.73 to +1.48 eV. Within 1.5 eV of the Fermi level it is lowest (0.30) at −1.20 eV."]}, "run_times": {"this_property": ["Our DFT code, r²SCAN single point with density of states (12 atoms, 320 k-points, 1,960-point k-mesh for the density of states): 53 s on 16 vCPUs (AMD EPYC)."]}}